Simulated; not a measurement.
{"formula": "Ca2RhTaO6", "space_group": "P2_1/c", "property": "Seebeck coefficient against doping and temperature", "of": {"carriers": "holes"}, "method": {"name": "Boltzmann equation at a constant relaxation time, on HSE06's bands with spin–orbit coupling, as our own script fitted them to its levels and r²SCAN's", "program": "The DFT code and BoltzTraP2 26.3.1", "known_error": "In our only tests with gaps over 1 eV in r²SCAN, on three oxides and TiCoSb, whose gaps reach 2.2 eV, it fell short of all 14 measured coefficients, typically by a third."}, "notes": ["BoltzTraP2 interpolated the bands from 465 k-points that symmetry leaves distinct, and misses further points near the edges by about 1 meV.", "Each mass is that of one parabolic band with as many holes and the same conductivity or Seebeck coefficient.", "The values without an axis are for grains of all orientations side by side. In so low a symmetry the axes are the conductivity's principal ones, which are found anew at each doping and temperature.", "While one sign of carrier conducts, the coefficient depends on how the relaxation time changes with energy, and not on its length. The second set of values has scattering in proportion to the density of states, which in doped crystals missed measurements by more, nearly always falling short, and sometimes had the wrong sign.", "Doping only moves the Fermi level in the static crystal's bands, which is crude at 10²¹ per cm³. Phonon drag and polarons are left out, and whether the crystal can be so doped or so heated isn't calculated.", "The remaining notes are on the crystal's structure and ground state.", "In our tests on compounds of Rh, Ir, Pd, Pt or Au with oxygen or a halogen, the gap in r²SCAN was typically 30 to 50% narrower than HSE06's, which may itself be too wide."], "caution": "Some of these results are doubtful; see the notes after them.", "structure": {"cell": {"a": 5.423, "b": 5.577, "c": 9.406, "beta": 124.59}, "sites": [["Ca", "4e", 0.2341, 0.0529, 0.7475], ["Rh", "2a", 0, 0, 0], ["Ta", "2d", 0.5, 0, 0.5], ["O", "4e", 0.1602, 0.1994, 0.4549], ["O", "4e", 0.2525, 0.7098, 0.45], ["O", "4e", 0.3466, 0.0283, 0.2535]], "relaxed_in": "r²SCAN", "starting_structure": "a calculated one from the Alexandria database"}, "values": {"net_doping_per_cm3": [1e+18, 1e+19, 1e+20, 1e+21], "seebeck_coefficient_microvolt_per_K": {"300 K": [715, 517, 323, 155], "600 K": [804, 606, 408, 215], "900 K": [843, 644, 446, 249]}, "seebeck_coefficient_with_scattering_by_density_of_states_microvolt_per_K": {"300 K": [622, 424, 232, 90], "600 K": [741, 543, 347, 168], "900 K": [800, 602, 405, 214]}, "seebeck_coefficient_by_axis_microvolt_per_K": {"best conducting": {"300 K": [738, 540, 345, 164], "600 K": [806, 607, 409, 211], "900 K": [832, 634, 435, 235]}, "second": {"300 K": [704, 506, 313, 148], "600 K": [805, 607, 409, 218], "900 K": [852, 654, 456, 261]}, "third": {"300 K": [701, 503, 310, 150], "600 K": [802, 604, 406, 215], "900 K": [846, 648, 449, 254]}}, "conductivity_over_relaxation_time_1e18_per_ohm_m_s": {"300 K": [0.0073, 0.073, 0.72, 6.8], "600 K": [0.0061, 0.061, 0.61, 5.8], "900 K": [0.0052, 0.052, 0.52, 5.0]}, "conductivity_over_relaxation_time_by_axis_1e18_per_ohm_m_s": {"best conducting": {"300 K": [0.0075, 0.075, 0.76, 8.1], "600 K": [0.007, 0.07, 0.7, 6.8], "900 K": [0.0058, 0.058, 0.58, 5.6]}, "second": {"300 K": [0.0074, 0.074, 0.73, 6.5], "600 K": [0.0059, 0.059, 0.59, 5.6], "900 K": [0.0052, 0.052, 0.51, 5.0]}, "third": {"300 K": [0.0069, 0.068, 0.67, 5.9], "600 K": [0.0054, 0.054, 0.54, 5.1], "900 K": [0.0046, 0.046, 0.46, 4.4]}}, "fermi_level_below_the_valence_band_top_eV": {"300 K": [-0.14, -0.08, -0.02, 0.06], "600 K": [-0.35, -0.24, -0.12, 0.02], "900 K": [-0.59, -0.41, -0.23, -0.04]}, "conductivity_mass_in_electron_masses": {"300 K": [3.9, 3.9, 3.9, 4.1], "600 K": [4.6, 4.6, 4.6, 4.8], "900 K": [5.4, 5.4, 5.4, 5.7]}, "seebeck_mass_in_electron_masses": {"300 K": [5.6, 5.6, 5.7, 6.4], "600 K": [5.5, 5.6, 5.6, 5.4], "900 K": [5.0, 5.0, 5.0, 4.8]}, "highest_power_factor_over_relaxation_time_1e10_W_per_m_K2_s": {"300 K": 16, "600 K": 27, "900 K": 31}, "doping_at_that_power_factor_per_cm3": {"300 K": 1e+21, "600 K": 1e+21, "900 K": 1e+21}, "seebeck_coefficient_at_that_power_factor_microvolt_per_K": {"300 K": 155, "600 K": 215, "900 K": 249}, "gap_of_these_bands_eV": 2.93}, "ground_state": {"method": "r²SCAN", "program": "dft", "energy_above_hull_meV_per_atom": 2, "magnetic_order": "none"}, "notes_on_the_results": {"notes": ["The bands are r²SCAN's, corrected by a fit to HSE06's own levels at 38 k-points. Near the edges the fit misses a point that is left out of it by about 2 meV, on average.", "The bands have a gap of 2.93 eV, against a gap of 1.53 eV in r²SCAN with spin–orbit coupling.", "Within 0.3 eV of their top, the valence bands have maxima at the zone-boundary point k = (0.5, 0.5, −0.5) (one valley), at Γ (one valley, 0.05 eV lower), at the zone-boundary point k = (0.5, 0.5, −0.5) (one valley, 0.08 eV lower) and at the zone-boundary point k = (0.5, 0.5, −0.5) (one valley, 0.25 eV lower). Here k is in the reciprocal axes of the conventional cell. Valleys with a barrier of under 15 meV between them count as one.", "The highest power factor is sought among the dopings of 10¹⁷ to 10²¹ per cm³ that give the coefficient the carriers' own sign, and leave the Fermi level within 0.5 eV of the gap. At 300, 600 and 900 K it is still rising at one of those limits."]}, "run_times": {"this_property": ["r²SCAN+SOC single point with band energies, 9 runs (20 atoms, 36 k-points): from 8 s (bands at 8 k-points) to 96 s (bands at 86 k-points) on 16 vCPUs, summing to 5.4 min.", "Gaussian-process model of a hybrid's correction to the bands, 3 runs: 3 to 4 s each on 4 vCPUs (Intel Xeon), summing to 10 s.", "HSE06+SOC single point with band energies, 3 runs (20 atoms, 18 k-points, light settings): from 2.5 min (bands at 9 k-points) to 3.0 min (bands at 12 k-points) on 16 vCPUs (Intel Xeon), summing to 8.1 min.", "BoltzTraP2, band interpolation and Boltzmann transport (20 atoms, 10 bands, 465 irreducible k-points): 5 s on 4 vCPUs (Intel Xeon).", "BoltzTraP2, band interpolation and search for valleys (20 atoms, 10 bands, 465 irreducible k-points): 3 s on 4 vCPUs (Intel Xeon).", "Together these used 3.6 vCPU-hours."]}}